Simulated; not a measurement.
{"material": "amorphous Si₆₉B₃₁ oxynitride with 34% N", "family": "silicate glasses and oxynitrides", "design": {"base": "Si", "second": "B", "second_percent": 31, "third": null, "third_percent": 0, "fourth": null, "fourth_percent": 0, "nitrogen": 34}, "nominal_atomic_percent": {"B": 12.03, "N": 20.81, "O": 40.39, "Si": 26.78}, "method": "One cell of this glass, which learned potentials quenched from the melt and DFT then relaxed. One cell's values scatter about the glass's. Springs kept the hot anions from pairing. So fast a quench leaves more disorder than a real glass has, and the composition may really crystallise or unmix. VASP then calculated the cells in r²SCAN+rVV10 at one k-point, without spin. A cell counts as relaxed if no force is over 0.15 eV/Å. A learned potential proposes how the ions follow a strain or a field, and directions in which it slides are pinned. That can leave one cell's modulus a fifth too high. The moduli are Voigt's averages, an upper bound. Neighbours are counted within 1.32 times the cation's usual distance to its three nearest anions, and their means are over the cations. The mean bond length averages each kind of bond's median. The formation energy is from the elements' crystals and molecules, whose runs had their own cutoff and k-meshes, with no correction. The electrons' responses are plain r²SCAN's. The spectrum is of independent electrons on a finer mesh, with the empty bands raised by HSE06's shift. Tauc's line is fitted where α is 30,000 to 200,000 per cm, and no gap is given where it ends well below the cells' lowest transitions. The index is at 633 nm, from ε∞ in a finite field, with that spectrum's dispersion.", "check_against_measurements": {"summary": "Against measurements on dense films and bulk glasses of oxides and oxynitrides, this method's mean error, and its root-mean-square error in a change, were: density 1% low and 5% (45 cases); Young's modulus 18% low and 21% (29 cases); index 1% high and 3% (34 cases); dielectric constant κ 3% low and 37% (76 cases); Tauc gap 13% low and 23% (31 cases, and 1 with no value). Over amorphous materials of all sorts, they were 1% high and 2% for 50 bond lengths, and 1% high and 13% for 53 coordination numbers. No formation energy or thermal conductivity was compared.", "properties": {"density": {"bar": "met", "least_change_taken_as_resolved": "12%"}, "Young's modulus": {"bar": "missed, with an error in a change of 21% (23% among films), against a bar of 11% and 64% for predicting no change", "least_change_taken_as_resolved": "26%"}, "refractive index": {"bar": "missed, with an error in a change of 4.1% among films, against a bar of 3.5% and 19% for predicting no change", "least_change_taken_as_resolved": "7%"}, "dielectric constant κ": {"bar": "missed, with an error in a change of 37% (45% among films), against a bar of 15% and 90% for predicting no change", "least_change_taken_as_resolved": "57%"}, "Tauc gap": {"bar": "missed, with an error in a change of 23%, against a bar of 9% and 39% for predicting no change", "least_change_taken_as_resolved": "26%"}, "mean bond length": {"bar": "missed, with an error in a change of 2.7% among films, against a bar of 2% and 22% for predicting no change", "least_change_taken_as_resolved": "4%"}, "mean coordination number": {"bar": "missed, with an error in a change of 13% (15% among films), against a bar of 10% and 69% for predicting no change", "least_change_taken_as_resolved": "17%"}}}, "caution": "Some of these results are doubtful; see the notes after them.", "atoms_in_the_cell": {"B": 12, "N": 20, "O": 40, "Si": 26}, "density_g_per_cm3": 2.453, "youngs_modulus_gpa": 86.994, "mean_coordination": 3.632, "mean_bond_length_angstrom": 1.608, "formation_energy_ev_per_atom": -2.101, "bulk_modulus_gpa": 68.04, "shear_modulus_gpa": 33.8, "failures": [], "structure_from_the_learned_potential": {"cubic_cell_side_angstrom": 10.662, "positions_angstrom": {"B": [[7.594, 4.057, 0.749], [9.151, 2.502, 7.9], [4.078, 6.357, 1.984], [10.053, 1.55, 3.792], [0.308, 9.079, 2.206], [9.508, 9.81, 4.242], [3.625, 4.868, 0.333], [5.931, 4.998, 3.109], [5.176, 7.799, 7.005], [7.861, 5.985, 4.436], [9.417, 1.039, 0.436], [6.217, 2.045, 4.386]], "N": [[2.605, 2.124, 6.843], [8.758, 3.724, 1.59], [10.598, 5.939, 1.187], [7.105, 2.216, 3.192], [2.464, 3.263, 3.929], [10.531, 1.273, 10.499], [6.78, 2.946, 0.342], [3.233, 1.786, 2.091], [3.092, 5.326, 1.641], [5.519, 6.123, 2.269], [2.897, 8.441, 9.307], [7.327, 4.89, 3.672], [5.086, 2.373, 8.468], [10.533, 2.473, 7.914], [3.702, 5.832, 9.976], [7.872, 2.527, 7.971], [4.593, 6.876, 7.922], [0.99, 4.277, 6.089], [5.709, 7.5, 10.458], [0.96, 3.696, 1.719]], "O": [[5.46, 9.787, 9.164], [7.319, 5.354, 0.472], [0.682, 1.242, 5.724], [9.142, 7.23, 9.876], [3.994, 9.99, 2.97], [4.29, 3.684, 0.127], [1.755, 6.214, 8.057], [5.007, 4.016, 3.296], [8.051, 7.42, 1.585], [1.268, 5.704, 3.58], [3.674, 7.648, 1.884], [4.494, 8.33, 5.961], [5.695, 0.719, 1.462], [6.439, 8.296, 7.253], [2.185, 2.497, 9.417], [2.968, 5.59, 5.573], [1.805, 10.604, 7.908], [9.586, 2.867, 4.031], [8.855, 9.065, 5.189], [0.144, 8.778, 8.681], [1.635, 9.286, 2.042], [6.534, 0.305, 7.215], [4.911, 1.661, 4.173], [9.27, 0.496, 4.185], [6.541, 2.358, 5.687], [9.201, 6.27, 4.715], [3.317, 4.284, 7.847], [9.064, 7.42, 7.2], [10.398, 9.186, 3.433], [6.062, 4.812, 9.115], [7.122, 6.938, 5.13], [8.198, 9.44, 8.71], [2.581, 8.101, 4.193], [3.842, 10.041, 0.453], [1.916, 8.342, 6.767], [10.263, 8.661, 1.123], [8.314, 0.798, 1.093], [2.895, 10.332, 5.467], [10.478, 3.886, 10.016], [0.522, 1.365, 3.023]], "Si": [[4.446, 8.938, 10.089], [2.248, 5.112, 6.974], [6.651, 6.743, 1.076], [4.142, 0.362, 1.725], [5.596, 3.389, 9.802], [9.292, 8.22, 8.601], [3.358, 2.705, 8.226], [6.958, 1.678, 1.541], [9.527, 7.259, 0.802], [1.68, 2.436, 2.585], [10.237, 4.241, 0.912], [6.692, 9.646, 8.115], [8.277, 3.476, 3.244], [0.93, 2.656, 6.563], [1.403, 5.348, 2.004], [6.459, 1.926, 7.301], [1.912, 4.696, 4.663], [0.539, 2.475, 9.531], [2.982, 8.711, 5.613], [8.604, 7.532, 5.655], [3.066, 6.823, 8.801], [5.28, 6.204, 9.337], [2.057, 0.602, 6.438], [3.99, 2.74, 3.38], [1.661, 9.042, 8.248], [2.962, 8.774, 2.785]]}}, "structure_relaxed_by_dft": {"cubic_cell_side_angstrom": 10.642, "positions_angstrom": {"B": [[7.587, 4.045, 0.736], [9.117, 2.527, 7.881], [4.068, 6.347, 1.971], [10.031, 1.548, 3.814], [0.309, 9.082, 2.215], [9.476, 9.789, 4.256], [3.621, 4.842, 0.326], [5.909, 4.986, 3.101], [5.178, 7.788, 6.989], [7.834, 5.962, 4.436], [9.413, 1.004, 0.431], [6.211, 2.035, 4.375]], "N": [[2.582, 2.117, 6.822], [8.741, 3.7, 1.59], [10.572, 5.926, 1.183], [7.098, 2.204, 3.185], [2.45, 3.258, 3.925], [10.534, 1.228, 10.479], [6.788, 2.93, 0.319], [3.221, 1.778, 2.096], [3.085, 5.313, 1.631], [5.504, 6.11, 2.256], [2.912, 8.437, 9.279], [7.303, 4.878, 3.667], [5.075, 2.362, 8.431], [10.498, 2.456, 7.893], [3.72, 5.817, 9.959], [7.837, 2.578, 7.978], [4.596, 6.858, 7.9], [0.982, 4.283, 6.077], [5.719, 7.492, 10.428], [0.955, 3.69, 1.713]], "O": [[5.471, 9.789, 9.143], [7.313, 5.349, 0.484], [0.662, 1.269, 5.675], [9.106, 7.212, 9.876], [4.021, 9.962, 2.956], [4.296, 3.66, 0.118], [1.747, 6.207, 8.065], [4.982, 4.004, 3.287], [8.038, 7.422, 1.606], [1.254, 5.699, 3.571], [3.657, 7.636, 1.86], [4.493, 8.344, 5.96], [5.691, 0.725, 1.449], [6.444, 8.287, 7.243], [2.17, 2.491, 9.393], [2.967, 5.596, 5.566], [1.765, 10.583, 7.863], [9.569, 2.872, 4.053], [8.831, 9.039, 5.206], [0.156, 8.734, 8.678], [1.637, 9.31, 2.066], [6.561, 0.316, 7.186], [4.902, 1.649, 4.168], [9.238, 0.497, 4.2], [6.534, 2.372, 5.671], [9.18, 6.264, 4.715], [3.295, 4.272, 7.831], [9.041, 7.379, 7.21], [10.357, 9.174, 3.432], [6.071, 4.791, 9.086], [7.089, 6.909, 5.151], [8.205, 9.432, 8.697], [2.594, 8.066, 4.175], [3.84, 10.034, 0.441], [1.915, 8.315, 6.751], [10.259, 8.654, 1.122], [8.306, 0.772, 1.089], [2.858, 10.31, 5.426], [10.435, 3.854, 9.992], [0.501, 1.363, 3.011]], "Si": [[4.457, 8.925, 10.067], [2.234, 5.116, 6.964], [6.642, 6.739, 1.082], [4.139, 0.368, 1.716], [5.599, 3.364, 9.767], [9.281, 8.193, 8.602], [3.347, 2.692, 8.203], [6.962, 1.674, 1.533], [9.507, 7.254, 0.819], [1.668, 2.428, 2.58], [10.212, 4.228, 0.909], [6.703, 9.641, 8.093], [8.265, 3.468, 3.248], [0.912, 2.666, 6.549], [1.402, 5.339, 1.993], [6.457, 1.938, 7.276], [1.908, 4.7, 4.654], [0.524, 2.443, 9.512], [2.976, 8.69, 5.594], [8.57, 7.508, 5.67], [3.073, 6.812, 8.793], [5.296, 6.187, 9.309], [2.028, 0.608, 6.397], [3.974, 2.729, 3.386], [1.665, 9.025, 8.234], [2.969, 8.761, 2.774]]}}, "notes_on_the_results": {"known_limit": "Over the 6 cells of amorphous Si₆₉B₃₁ oxynitride with 34% N, 13 of the 72 B atoms have only two neighbours. The learned potential's fast quench often leaves such atoms, so boron's coordination here, and the properties that depend on it, needn't be a real glass's."}, "run_times": ["melt and quench on the learned potential PET-MAD-S 1.6 (with VASP's single points, to correct its pressure), 6 runs (98 to 103 atoms): 4,630 to 6,402 s each on 4 vCPUs (AMD EPYC).", "r²SCAN+rVV10 relaxation in VASP, 6 runs (98 to 103 atoms): 289 to 630 s each on 16 vCPUs (AMD EPYC, Intel Xeon).", "r²SCAN response to a field in VASP, 4 runs (98 to 103 atoms): 534 to 1,646 s each on 16 vCPUs (AMD EPYC, Intel Xeon).", "r²SCAN+rVV10 force constants in VASP, 4 runs (98 to 103 atoms): 433 to 680 s each on 16 vCPUs (AMD EPYC, Intel Xeon).", "r²SCAN+rVV10 elastic constants in VASP, 6 runs (98 to 103 atoms): 564 to 1,562 s each on 16 vCPUs (AMD EPYC).", "HSE06 levels in VASP, 4 runs (98 to 103 atoms): 102 to 145 s each on 16 vCPUs (AMD EPYC, Intel Xeon).", "r²SCAN optical spectrum in VASP, 4 runs (98 to 103 atoms): 369 to 843 s each on 16 vCPUs (AMD EPYC, Intel Xeon).", "r²SCAN response to a field in VASP (again, by damped steps, as the Born charges had missed their sum rule), 2 runs (98 to 103 atoms): 918 to 2,119 s each on 16 vCPUs (AMD EPYC, Intel Xeon)."]}